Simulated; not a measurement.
{"formula": "PbTcO3", "space_group": "Fd-3m", "property": "plasma frequency and Fermi velocity", "method": {"name": "r²SCAN", "program": "The DFT code and BoltzTraP2 26.3.1", "known_error": "In our tests on 28 metals, its plasma frequencies missed the measured ones by 13% in the median and were mostly too high, most of all in the magnets Fe and FeSn, at 1.7 and 2.6 times the measured."}, "notes": ["BoltzTraP2 interpolated the bands from 3276 irreducible k-points. The sums over the Fermi surface are at 300 K, without spin–orbit coupling. The plasma frequency is Drude's, unscreened. All electrons are taken to have one mean free path λ, which isn't calculated. Correlations that make electrons heavier are left out.", "These are the figures of the magnetic order that is given, and can change much with that order.", "The remaining notes are on the crystal's structure and ground state.", "A real form can lie above another if it is made at high pressure or temperature. DFT can also misrank two forms, as r²SCAN puts rutile above anatase, and hcp Co above bcc.", "Without a U, r²SCAN can turn an insulating oxide or halide with moments into a metal.", "r²SCAN can give a metal moments that are too large, or that the real one lacks, and can choose the wrong order."], "structure": {"origin_choice": 2, "cell": {"a": 10.37}, "sites": [["Pb", "16c", 0, 0, 0], ["Tc", "16d", 0.5, 0.5, 0.5], ["O", "48f", 0.4291, 0.125, 0.125]], "relaxed_in": "r²SCAN", "starting_structure": "a calculated one from the Materials Project"}, "values": {"plasma_frequency_eV": 2.37, "rms_fermi_velocity_1e5_m_per_s": 4.05, "resistivity_times_mean_free_path_1e-16_ohm_m2": 37.5, "spin_polarisation_of_current_percent": 88}, "ground_state": {"method": "r²SCAN", "program": "dft", "energy_above_hull_meV_per_atom": 35, "magnetic_order": "ferromagnetic"}, "notes_on_the_results": {"notes": ["The mean plasma frequency is 2.30 eV for the majority spin and 0.57 eV for the minority spin, which add in squares. In these sums the two spins have 0.18 and 0.01 states per eV and atom, with root-mean-square velocities of 3.99 and 5.46 × 10⁵ m/s. With one relaxation time, the current's spin polarisation is 88%, in favour of the majority spin.", "The remaining notes are on the crystal's structure and ground state.", "Another structure of this formula, one from our own calculations in space group Imma, lies 23 meV per atom below the crystal."]}, "run_times": {"this_property": ["r²SCAN single point with band energies, 21 runs (20 atoms, 432 k-points, spin-polarised): from 11 s (bands at 20 k-points) to 82 s (bands at 468 k-points) on 16 vCPUs (AMD EPYC), summing to 19 min.", "BoltzTraP2, band interpolation and Boltzmann transport, 6 runs (20 atoms): from 5 s (10 bands, 20 irreducible k-points) to 28 s (11 bands, 1,240 irreducible k-points) on 4 vCPUs (AMD EPYC), summing to 65 s.", "BoltzTraP2, band interpolation and Boltzmann transport (20 atoms, 11 bands, 3,276 irreducible k-points): 2.7 min on 32 vCPUs (AMD EPYC).", "Together these used 6.7 vCPU-hours."]}}